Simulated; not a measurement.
{"formula": "Sr3V2H2O5", "space_group": "Immm", "property": "surface energy and band edges", "of": {"face": "(1 0 3)", "terminations": ["H, with Sr at 0.87 Å and VO at 1.61 Å beneath it as cut", "H, with O at 0.68 Å, Sr at 0.87 Å and VO at 1.61 Å beneath it as cut"]}, "method": {"name": "r²SCAN on a slab, with HSE06 for the band edges that are marked so", "program": "dft", "known_error": "Magnets with a gap are untested, and on ten faces of other crystals ionisation energies were on average 0.8 eV too low in r²SCAN and 0.4 eV off in HSE06, and up to 1.7 and 1.1 too low."}, "notes": ["The slab was started in the crystal's magnetic order, and no other was tried at the face.", "The band edges are the crystal's own, and leave out the face's states in the gap, which either side may hold.", "The moments are sizes, for each element's outermost atoms, however deep those lie. Each is within a sphere whose radius is about 0.4 of its atom's shortest bond, so a change in that bond at the face changes the value by that alone.", "The cut isn't flat, but goes round some atoms.", "The cut breaks 21.9 Sr–O (2.62 to 2.68 Å), 8.8 Sr–H (2.78 Å), 4.4 V–H (1.83 Å) and 2.2 V–O (1.99 Å) bonds per nm², for the two new faces together.", "The slab's two sides differ, so its energy and stress are their means, and any pair of numbers is in the order of the terminations.", "The slab's atoms weren't shaken in DFT, so any distortion that orders the orbitals at the face may have been missed. In our tests with a U on six faces whose ions have a choice of orbitals, shaking lowered two surface energies, by 12 and 23%.", "The slab is bare and stoichiometric. A learned potential (PET-OMat) chose its cut and starting positions, from which r²SCAN relaxed it, with its middle held. A reconstruction may have been missed.", "The remaining notes are on the crystal's structure and ground state.", "r²SCAN can choose the wrong magnetic order, or give one to a crystal that really has none."], "caution": "Some of these results are doubtful; see the notes after them.", "values": {"mean_surface_energy_J_per_m2": 1.28, "ionisation_energy_eV": [3.43, 3.17], "electron_affinity_eV": [2.72, 2.46], "ionisation_energy_hse06_eV": [4.63, 4.29], "electron_affinity_hse06_eV": [2.01, 1.67], "filled_surface_states_above_valence_top_eV": 0.57, "mean_tensile_surface_stress_averaged_over_directions_N_per_m": 0.7, "outer_atoms_move_out_from_slab_middle_A": [{"H": -0.08}, {"H": -0.11}], "moment_within_spheres_of_topmost_atoms_μB": [{"V": 1.53}, {"V": 0.65}], "their_moment_within_spheres_in_the_crystal_μB": [{"V": 1.27}, {"V": 1.27}]}, "structure": {"cell": {"a": 3.66, "b": 3.908, "c": 20.593}, "sites": [["Sr", "2a", 0, 0, 0], ["Sr", "4i", 0, 0, 0.1861], ["V", "4i", 0, 0, 0.4035], ["O", "2c", 0.5, 0.5, 0], ["O", "4i", 0, 0, 0.3071], ["O", "4j", 0.5, 0, 0.0951], ["H", "4j", 0.5, 0, 0.4037]], "relaxed_in": "r²SCAN", "starting_structure": "a calculated one from the Materials Cloud three-dimensional crystals database, as copied in the data set Massive Atomic Diversity", "slab": {"atoms": 144, "thickness_A": 19.4, "surface_cell": {"a": 7.82, "b": 11.83, "gamma": 80.5}}}, "ground_state": {"method": "r²SCAN", "program": "dft", "energy_above_hull_meV_per_atom": 0, "magnetic_order": "antiferromagnetic"}, "notes_on_the_results": {"notes": ["The slab has a gap of at most 0.2 eV. That may be because its faces have states of their own or charge passes between them, but also because its d or f electrons have filled other orbitals than in the crystal, so all its values are doubtful.", "Another cut of this face gives 1.42 J/m².", "The remaining notes are on the crystal's structure and ground state.", "Without a U, the gap in r²SCAN of a compound with moments on an open d shell can be several times too narrow."]}, "run_times": {"this_property": ["The learned potential PET-OMat, first guess at the structure, which DFT may not use (24 atoms): 10 s on 4 vCPUs (AMD EPYC).", "The learned potential PET-OMat, screening and relaxations of candidate slabs, 4 runs: from 58 s (at most 96 atoms, 1 face) to 6.8 min (at most 96 atoms, 10 faces) on 16 vCPUs, summing to 13 min.", "r²SCAN relaxation in a fixed cell, 10 runs (spin-polarised, cell with vacuum): from 12 s (24 atoms, 25 k-points, 3 steps) to 7.6 min (144 atoms, 6 k-points, 7 steps) on 16 vCPUs (AMD EPYC), summing to 36 min.", "r²SCAN single point, 21 runs (spin-polarised): from 12 s (24 atoms, 36 k-points, cell with vacuum) to 21 min (120 atoms, 42 k-points, cell with vacuum) on 16 vCPUs (AMD EPYC), summing to 70 min.", "r²SCAN single point (24 atoms, 9 k-points, spin-polarised, cell with vacuum): 21 s on 4 vCPUs (AMD EPYC).", "r²SCAN single point with band energies, 6 runs (spin-polarised): from 11 s (24 atoms, 80 k-points, bands at 1 k-point) to 14 min (144 atoms, 12 k-points, bands at 17 k-points, cell with vacuum) on 16 vCPUs (AMD EPYC), summing to 38 min.", "r²SCAN single point with band energies (24 atoms, 32 k-points, bands at 1 k-point, spin-polarised): 13 s on 4 vCPUs (AMD EPYC).", "HSE06 single point with band energies (24 atoms, 32 k-points, bands at 3 k-points, spin-polarised): 54 s on 16 vCPUs (AMD EPYC).", "HSE06 single point, 5 runs (spin-polarised, cell with vacuum): from 61 s (24 atoms, 9 k-points) to 19 min (96 atoms, 6 k-points) on 16 vCPUs (AMD EPYC), summing to 57 min.", "Together these used 57 vCPU-hours.", "These runs were for 5 cuts of its faces together."]}}